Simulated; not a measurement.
{"formula": "Sc6Pd7Al16", "space_group": "Fm-3m", "property": "magnetic moments under pressure", "method": {"name": "r²SCAN, from cells of slightly less and more volume with the shape and atoms relaxed, at 0 K", "program": "dft", "known_error": "In our tests of r²SCAN on three strongly magnetic metals, the net moment's fall with pressure was within 12% of the measured one in two of them, but three times too small in YFe₂, and in 29 crystals whose d ln m/d ln V was 1 or more, another meta-GGA found no magnetic order in half, and typically differed by a factor of two in the rest."}, "caution": "The crystal's structure or ground state is in some doubt; see the notes after the results.", "values": {"log_moment_slope_with_log_volume": -0.29, "hydrostatic_bulk_modulus_GPa": 123}, "structure": {"cell": {"a": 12.408}, "sites": [["Sc", "24e", 0.308, 0, 0], ["Pd", "4a", 0, 0, 0], ["Pd", "24d", 0, 0.25, 0.25], ["Al", "32f", 0.1202, 0.1202, 0.1202], ["Al", "32f", 0.3327, 0.3327, 0.3327]], "relaxed_in": "r²SCAN", "starting_structure": "a calculated one from the Materials Project"}, "ground_state": {"method": "r²SCAN", "program": "dft", "energy_above_hull_meV_per_atom": 6, "magnetic_order": "ferromagnetic", "kind_of_order_is_decided_in_this_method": false}, "notes_on_the_results": {"notes": ["With 2% less and more volume (steps of 0.02 in ln V), and the shape and atoms relaxed, in the same magnetic order, the pressure changes by +2.56 and −2.35 GPa, which is a bulk modulus of 123 GPa.", "The integral of the spin density's size, which is 0.13 μB per atom, changes by +0.74% when squeezed and by −0.43% when stretched, so d ln m/d ln V is −0.29. The net moment changes by +0.033 and −0.022 μB per formula unit.", "The remaining notes are on the crystal's structure and ground state.", "The magnetic order is undecided, since the lowest states are too close to rank with confidence. DFT often gives a metal weak moments that the real one lacks, so this one's may not be real."]}, "run_times": {"this_property": ["r²SCAN relaxation in a fixed cell, 3 runs (29 atoms, 6×6×6 k-mesh, spin-polarised): from 31 s (2 steps) to 38 s (3 steps) on 16 vCPUs (AMD EPYC), summing to 1.7 min."]}}